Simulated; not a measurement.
{"formula": "CdZnS2", "space_group": "P3m1", "property": "piezoelectric response", "method": {"name": "r²SCAN, from the Berry phases and stresses of strained cells, the Born charges and the vibrations at Γ, at 0 K", "program": "dft", "known_error": "In our tests of r²SCAN on three crystals like wurtzite, d₃₃ was 2 to 20% from the measured one, and a soft crystal's coefficients, or those whose electrons' and atoms' parts largely cancel, can be much further off."}, "notes": ["The coefficients are the independent ones of one domain, in Voigt's notation, with x along a and y in the plane of a and b. e is for a held strain, and d for a free crystal. Both change sign in the inverted crystal.", "The remaining notes are on the crystal's structure and ground state.", "The gap in r²SCAN is typically 20 to 30% too narrow, by our tests."], "values": {"largest_longitudinal_e_C_per_m2": 0.34, "largest_longitudinal_d_pC_per_N": 7.5, "largest_shear_d_pC_per_N": 13.5, "size_of_hydrostatic_d_pC_per_N": 1.1, "largest_longitudinal_g_mV_m_per_N": 91.5, "largest_thickness_coupling_k2_percent": 1.5, "largest_shear_thickness_coupling_k2_percent": 3.8, "largest_clamped_film_e31f_C_per_m2": 0.35, "largest_harvesting_figure_GPa": 1.6, "e_C_per_m2": {"e15": -0.18, "e22": 0.23, "e31": -0.18, "e33": 0.26}, "d_pC_per_N": {"d15": -9.0, "d22": 5.1, "d31": -2.4, "d33": 3.8}, "elastic_constants_GPa": {"C11": 95.2, "C12": 50.9, "C13": 46.0, "C33": 127, "C44": 19.4, "C14": 0.2}}, "structure": {"cell": {"a": 3.965, "c": 6.576}, "sites": [["Cd", "1a", 0, 0, 0], ["Zn", "1b", "1/3", "2/3", 0.4932], ["S", "1a", 0, 0, 0.3852], ["S", "1b", "1/3", "2/3", 0.8468]], "relaxed_in": "r²SCAN", "starting_structure": "a calculated one from the Materials Project"}, "ground_state": {"method": "r²SCAN", "program": "dft", "energy_above_hull_meV_per_atom": 36, "magnetic_order": "none"}, "notes_on_the_results": {"notes": ["The longitudinal e is largest in size along (x, y, z) = (0.00, −0.93, 0.36), at −0.34 C/m². Of that, +0.26 comes from the electrons with the atoms held, and −0.60 from the atoms' shifts, to which the vibration at 260 cm⁻¹ (82% S and 17% Cd, by kinetic energy) gives −0.38.", "A plate's most nearly longitudinal thickness vibration has a coupling k² of up to 1.5%, with the plate's normal along (x, y, z) = (0.00, −0.93, 0.37). Along it, the static permittivity with the cell held is 8.9, and the stiffness against stretching is 94 GPa. A shear thickness vibration's k² is up to 3.8%, with the normal along a. Its motion is along (x, y, z) = (0.00, 0.97, 0.23), with an e of 0.26 C/m² in size and a stiffness at zero field of 22.1 GPa. The static permittivity along that normal is 8.9.", "In a film that its substrate holds in the plane, the transverse coefficient e₃₁,f, which is the charge on its faces for a stretch in the plane, is up to 0.35 C/m² in size, with the film's normal along (x, y, z) = (0.73, 0.59, 0.35). With that normal, e₃₁,f is +0.35 C/m² for a stretch along (x, y, z) = (0.04, −0.55, 0.84), against +0.28 for one across that. Of the +0.35, −0.51 comes from the electrons with the atoms held, and +0.86 from the atoms' shifts. The harvesting figure e₃₁,f²/ε is up to 1.6 GPa, with the normal along (x, y, z) = (0.73, 0.59, 0.35), where the film's relative permittivity is 9.0.", "In size, the largest longitudinal d is 7.5 pC/N, along (x, y, z) = (0.00, −0.93, 0.37). The largest voltage coefficient g of a plate with electrodes on its faces, which is d over the free crystal's permittivity, both along its normal, is 91.5 mV m/N, along (x, y, z) = (0.00, −0.93, 0.37). The largest shear coefficient of any cut is 13.5 pC/N in size, with the field along a, and the shear in a plane that contains the field. The hydrostatic coefficient, which is the polarisation that an equal pressure on all sides gives, is 1.1 pC/N in size. For a field along the polar axis, in whichever sense gives the larger result, the least of the three principal strain coefficients is −2.4 pC/N.", "The remaining notes are on the crystal's structure and ground state.", "Another structure of this formula, one built by analogy in space group I-42d, lies 28 meV per atom below the crystal."]}, "run_times": {"this_property": ["r²SCAN DFPT Γ-point phonons, permittivity and Born charges with their ground state (4 atoms, 196 k-points, further k-points of its own for the field's response): 40 s on 4 vCPUs (Intel Xeon).", "r²SCAN single point with Berry-phase polarisation, 5 runs (4 atoms, 405 k-points): 11 to 16 s each on 4 vCPUs (Intel Xeon), summing to 74 s.", "Together these used 7.6 vCPU-minutes."]}}